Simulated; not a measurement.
{"formula": "C6H6As2Cl4N2", "space_group": "P-1", "property": "band gap under pressure", "method": {"name": "r²SCAN+rVV10, from cells of slightly less and more volume with the shape and atoms relaxed, at 0 K", "program": "dft", "known_error": "In our tests of r²SCAN on nine mostly stiff crystals without moments, the gap's dE/d ln V was on average 1.0 eV from the measured one and its dE/dP 7 meV per GPa, though a soft crystal's error per GPa can be many times that."}, "notes": ["Its molecules, chains or layers are only weakly bound to one another, so the modulus, and any slope per GPa, is rough.", "The remaining notes are on the crystal's structure and ground state.", "In a crystal of molecules, the gap in r²SCAN+rVV10 was typically 35 to 45% narrower than by G₀W₀ in our tests."], "caution": "Some of these results are doubtful; see the notes after them.", "values": {"gap_slope_with_pressure_meV_per_GPa": -17.5, "gap_slope_with_log_volume_eV": 0.18, "least_direct_gap_slope_with_log_volume_eV": 0.61, "hydrostatic_bulk_modulus_GPa": 10.4}, "structure": {"cell": {"a": 7.845, "b": 8.098, "c": 10.556, "alpha": 68.22, "beta": 68.71, "gamma": 80.01}, "sites": [["C", "2i", 0.095, 0.2325, 0.1938], ["C", "2i", 0.1191, 0.2222, 0.3207], ["C", "2i", 0.1699, 0.1012, 0.1315], ["C", "2i", 0.2177, 0.0768, 0.387], ["C", "2i", 0.2529, 0.0566, 0.5218], ["C", "2i", 0.2669, 0.9608, 0.2033], ["H", "2i", 0.0163, 0.3442, 0.1427], ["H", "2i", 0.0598, 0.3238, 0.3699], ["H", "2i", 0.1389, 0.1141, 0.5915], ["H", "2i", 0.1534, 0.1083, 0.0325], ["H", "2i", 0.2757, 0.9168, 0.5808], ["H", "2i", 0.3748, 0.1279, 0.4944], ["As", "2i", 0.3068, 0.6893, 0.0725], ["As", "2i", 0.4838, 0.7083, 0.3033], ["N", "2i", 0.2854, 0.9493, 0.3277], ["N", "2i", 0.3655, 0.8181, 0.1617], ["Cl", "2i", 0.0051, 0.6949, 0.1806], ["Cl", "2i", 0.2647, 0.5326, 0.4753], ["Cl", "2i", 0.3036, 0.9075, 0.8691], ["Cl", "2i", 0.3814, 0.5089, 0.8014]], "relaxed_in": "r²SCAN+rVV10", "starting_structure": "a measured one from the Crystallography Open Database"}, "ground_state": {"method": "r²SCAN+rVV10", "program": "dft", "energy_above_hull_meV_per_atom": 206, "band_gap_eV": 3.06, "magnetic_order": "none"}, "notes_on_the_results": {"notes": ["With 2% less and more volume (steps of 0.02 in ln V), and the shape and atoms relaxed, the pressure changes by +0.23 and −0.19 GPa, which is a bulk modulus of 10.4 GPa. Each 1% of volume changes a by 0.58%, b by 0.22% and c by 0.24%, and the angles too.", "The r²SCAN+rVV10 gap changes by −4 meV when squeezed and by +4 meV when stretched, so dE/d ln V is 0.18 eV and dE/dP is −17.5 meV per GPa.", "The least direct gap changes by −13 meV when squeezed and by +12 meV when stretched, so its dE/d ln V is 0.61 eV and its dE/dP is −59.1 meV per GPa.", "A slope of under 1 eV in the volume is within the method's error, so even its sign is unsure.", "The remaining notes are on the crystal's structure and ground state.", "Its volume ends 6% smaller than in the measured structure from which it began. The calculation leaves out thermal and zero-point expansion."]}, "run_times": {"this_property": ["r²SCAN+rVV10 relaxation in a fixed cell, 11 runs (40 atoms, 72 k-points): from 35 s (6 steps) to 3.0 min (9 steps) on 16 vCPUs, summing to 17 min.", "r²SCAN+rVV10 single point with band energies, 3 runs (40 atoms, 18 k-points): from 19 s (bands at 38 k-points) to 24 s (bands at 81 k-points) on 16 vCPUs (Intel Xeon), summing to 66 s.", "Together these used 4.8 vCPU-hours."]}}